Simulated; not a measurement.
{"formula": "NiSi", "space_group": "Pnma", "property": "the elastic constants, and the bulk, shear and Young's moduli", "method": {"name": "small strains, starting from the crystal as relaxed in OFR2", "program": "VASP 6.6.1", "run_in": "OFR2", "as_run": ["VASP strained the relaxed crystal, in OFR2."], "in_general": "The cell is strained slightly along each independent direction, its atoms are relaxed, and the elastic constants are read from the stresses, in the ground state's own method and magnetic order. The moduli are Hill's means for a dense polycrystal at 0 K. They say how a perfect crystal gives at first, and nothing of when it yields or breaks. Our DFT code, VASP or ABINIT gives the forces and stresses, and our own scripts fit the constants to them. Outside our DFT code they also relax the atoms, and they correct VASP's stress for its cutoff."}, "notes": ["VASP strained the relaxed crystal, in OFR2."], "structure": {"cell": {"a": 5.127, "b": 3.33, "c": 5.569}, "sites": [["Ni", "4c", 0.0077, 0.25, 0.1888], ["Si", "4c", 0.1796, 0.25, 0.5829]], "relaxed_in": "OFR2", "starting_structure": "a measured one from the Crystallography Open Database"}, "values": {"bulk_modulus_in_GPa": 180, "shear_modulus_in_GPa": 89, "Young's_modulus_in_GPa": 230}, "notes_on_the_results": {"notes": ["Elastic constants in GPa (atoms relaxed under strains of about 2%, x along a and y in the plane of a and b): C₁₁ = 290, C₁₂ = 173, C₁₃ = 103, C₂₂ = 236, C₂₃ = 150, C₃₃ = 253, C₄₄ = 116, C₅₅ = 140, C₆₆ = 137.", "A polycrystal, by Hill's mean: bulk modulus 180 GPa, shear modulus 89.4 GPa, Young's modulus 230 GPa, Poisson's ratio 0.29."]}, "run_times": {"this_calculation": ["The learned potential PET-OMat, finite-difference Hessian to precondition DFT's relaxation, 6 runs (8 atoms): 8 to 9 s each on 4 vCPUs (Intel Xeon), summing to 49 s.", "VASP, OFR2 relaxation in a fixed cell for the elastic constants, 6 runs (8 atoms, 3,120 k-points): from 11 min (2 steps) to 38 min (5 steps) on 32 vCPUs, summing to 2.6 h.", "Together these used 84 vCPU-hours."]}}